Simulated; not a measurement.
{"material": "amorphous Si₄₃C₂₉B₂₁N₇ at 2.071 g/cm³", "family": "covalent amorphous films", "design": {"base": "Si", "second": "B", "second_percent": 21, "third": "C", "third_percent": 29, "fourth": "N", "fourth_percent": 7, "packing": 80}, "nominal_atomic_percent": {"B": 21.0, "C": 29.0, "N": 7.0, "Si": 43.0}, "method": "One cell of this glass, which learned potentials quenched from the melt and DFT then relaxed. One cell's values scatter about the glass's. Springs hindered gas molecules from forming while it was hot, and where there is Si they also hinder any O from bonding to C or H. The density is an input. So fast a quench leaves far more dangling bonds than a real film has, and the composition may really crystallise or unmix. VASP then calculated the cells in r²SCAN+rVV10 at one k-point, without spin. A cell counts as relaxed if no force is over 0.15 eV/Å. A learned potential proposes how the ions follow a strain or a field, and directions in which it slides are pinned. That can leave one cell's modulus a fifth too high. The moduli are Voigt's averages, an upper bound. Neighbours are counted within 0.4 Å of the sum of their covalent radii but not across four-membered rings, and their means are over the atoms other than hydrogen. The mean bond length averages each kind of bond's median, and leaves out bonds to hydrogen. The formation energy is from the elements' crystals and molecules, whose runs had their own cutoff and k-meshes, with no correction. The electrons' responses are plain r²SCAN's. The spectrum is of independent electrons on a finer mesh, with the empty bands raised by HSE06's shift. The index is at 633 nm, from ε∞ in a finite field, with that spectrum's dispersion. A defect's absorption can pull a cell's index below √ε∞.", "check_against_measurements": {"summary": "Against measurements on deposited films, at their measured densities, this method's mean error, and its root-mean-square error in a change, were: Young's modulus 15% high and 31% (9 cases, and 4 with no value); index 31% high and 76% (10 cases, and 7 with no value); dielectric constant κ 4% low and 23% (13 cases, and 1 with no value). Over amorphous materials of all sorts, they were 1% high and 2% for 50 bond lengths, and 1% high and 13% for 53 coordination numbers. The index did no better than predicting no change. No formation energy or thermal conductivity was compared.", "properties": {"Young's modulus": {"bar": "missed, with an error in a change of 31%, against a bar of 22% and 143% for predicting no change", "least_change_taken_as_resolved": "37%"}, "dielectric constant κ": {"bar": "missed, with an error in a change of 23%, against a bar of 15% and 40% for predicting no change", "least_change_taken_as_resolved": "27%"}, "mean bond length": {"bar": "missed, with an error in a change of 2.7% among films, against a bar of 2% and 22% for predicting no change", "least_change_taken_as_resolved": "4%"}, "mean coordination number": {"bar": "missed, with an error in a change of 13% (15% among films), against a bar of 10% and 69% for predicting no change", "least_change_taken_as_resolved": "17%"}}, "failed": {"refractive index": "an error in a change of 76%, against a bar of 3.5% and 18% for predicting no change"}}, "atoms_in_the_cell": {"B": 21, "C": 29, "N": 7, "Si": 43}, "density_g_per_cm3": 2.071, "youngs_modulus_gpa": 150.181, "mean_coordination": 3.68, "mean_bond_length_angstrom": 1.913, "formation_energy_ev_per_atom": 0.187, "pressure_gpa": -6.621, "bulk_modulus_gpa": 93.754, "shear_modulus_gpa": 60.9, "failures": [], "structure_from_the_learned_potential": {"cubic_cell_side_angstrom": 11.468, "positions_angstrom": {"B": [[3.646, 6.654, 11.006], [8.875, 0.823, 9.771], [2.054, 6.397, 10.993], [1.508, 3.348, 8.914], [2.898, 1.324, 9.378], [1.914, 10.305, 9.276], [8.659, 10.715, 5.608], [6.428, 10.337, 4.071], [3.423, 8.182, 9.831], [0.785, 7.983, 9.24], [0.486, 1.032, 8.347], [4.22, 10.69, 10.537], [4.065, 3.609, 8.943], [3.985, 5.275, 8.452], [9.41, 0.794, 7.586], [2.417, 5.732, 8.957], [5.524, 3.131, 9.759], [10.26, 2.966, 9.072], [9.007, 9.199, 4.302], [6.312, 1.108, 2.388], [2.087, 10.52, 6.289]], "C": [[10.251, 0.174, 10.468], [2.169, 7.24, 9.536], [10.436, 0.015, 2.377], [7.836, 6.638, 9.445], [6.028, 1.575, 0.892], [9.216, 9.306, 8.588], [6.547, 7.877, 1.817], [6.987, 3.662, 10.186], [8.016, 10.47, 4.166], [10.992, 7.007, 9.007], [8.631, 7.765, 3.709], [3.402, 9.82, 6.404], [9.944, 9.771, 5.499], [0.771, 5.677, 0.018], [3.403, 9.724, 9.53], [1.643, 0.405, 9.183], [7.34, 0.15, 9.825], [6.198, 8.95, 8.079], [4.759, 7.51, 10.611], [5.219, 10.281, 0.249], [5.116, 0.332, 7.468], [7.622, 1.71, 3.093], [5.571, 11.332, 3.13], [9.125, 1.95, 8.659], [10.909, 0.255, 7.498], [4.086, 0.729, 10.188], [8.168, 0.004, 6.933], [5.904, 9.077, 4.862], [3.827, 8.743, 2.02]], "N": [[8.17, 11.069, 1.151], [5.052, 6.263, 8.212], [2.848, 2.75, 8.959], [1.305, 4.747, 8.942], [9.958, 4.307, 9.551], [0.247, 2.432, 9.036], [0.719, 9.457, 9.178]], "Si": [[11.364, 5.374, 9.781], [6.595, 7.74, 3.651], [6.176, 6.1, 5.234], [3.695, 0.331, 6.198], [10.967, 7.014, 7.098], [4.582, 9.968, 7.919], [4.126, 8.466, 5.347], [4.509, 2.104, 11.353], [4.34, 6.31, 6.606], [3.034, 7.885, 3.314], [5.639, 1.083, 9.138], [7.63, 4.453, 4.571], [4.274, 10.529, 1.948], [6.694, 1.122, 6.727], [0.091, 5.789, 5.231], [6.092, 7.276, 9.142], [10.669, 10.409, 8.956], [0.309, 0.209, 3.512], [10.147, 4.76, 2.258], [0.973, 4.419, 1.495], [0.51, 1.215, 10.571], [9.873, 10.844, 0.709], [7.086, 3.01, 0.401], [6.682, 2.286, 4.639], [8.284, 7.912, 1.857], [5.172, 8.46, 0.764], [6.86, 8.246, 6.351], [9.306, 7.728, 9.601], [9.278, 8.572, 6.802], [9.495, 6.077, 4.17], [2.498, 0.745, 2.577], [9.942, 8.445, 0.363], [2.13, 2.345, 0.879], [8.199, 4.883, 9.434], [8.111, 3.46, 2.412], [11.222, 6.708, 1.262], [4.422, 1.11, 4.068], [8.626, 0.135, 2.807], [1.278, 6.283, 3.152], [0.045, 10.813, 5.87], [7.63, 10.276, 8.449], [7.482, 2.848, 8.377], [6.768, 11.355, 0.153]]}}, "structure_relaxed_by_dft": {"cubic_cell_side_angstrom": 11.468, "positions_angstrom": {"B": [[3.67, 6.305, 10.547], [8.844, 0.873, 9.782], [2.07, 6.327, 10.928], [1.556, 3.373, 8.954], [2.907, 1.33, 9.419], [1.934, 10.324, 9.273], [8.651, 10.709, 5.617], [6.404, 10.355, 4.097], [3.46, 8.2, 9.819], [0.786, 8.022, 9.246], [0.516, 1.051, 8.34], [4.219, 10.69, 10.55], [4.1, 3.62, 9.075], [4.067, 5.311, 8.76], [9.431, 0.811, 7.575], [2.452, 5.816, 8.969], [5.577, 3.121, 9.803], [10.286, 2.986, 9.037], [8.979, 9.173, 4.323], [6.338, 1.081, 2.373], [2.07, 10.593, 6.289]], "C": [[10.229, 0.201, 10.466], [2.137, 7.317, 9.573], [10.438, 11.452, 2.38], [7.87, 6.663, 9.399], [6.043, 1.528, 0.894], [9.213, 9.314, 8.586], [6.489, 7.848, 1.792], [7.031, 3.664, 10.197], [7.991, 10.45, 4.199], [11.001, 7.038, 9.012], [8.56, 7.757, 3.718], [3.377, 9.881, 6.419], [9.928, 9.737, 5.512], [0.769, 5.676, 0.025], [3.425, 9.741, 9.502], [1.652, 0.411, 9.206], [7.334, 0.166, 9.832], [6.193, 8.992, 8.078], [4.725, 7.443, 10.539], [5.2, 10.236, 0.25], [5.118, 0.375, 7.511], [7.645, 1.695, 3.101], [5.583, 11.336, 3.145], [9.143, 1.974, 8.634], [10.92, 0.268, 7.496], [4.085, 0.72, 10.224], [8.191, 0.006, 6.927], [5.857, 9.088, 4.867], [3.799, 8.712, 2.028]], "N": [[8.167, 11.049, 1.16], [5.166, 6.187, 8.226], [2.877, 2.756, 9.032], [1.359, 4.778, 8.965], [9.997, 4.326, 9.516], [0.271, 2.451, 9.017], [0.717, 9.492, 9.189]], "Si": [[11.387, 5.396, 9.782], [6.532, 7.739, 3.636], [6.081, 6.046, 5.157], [3.684, 0.391, 6.222], [10.883, 6.968, 7.103], [4.588, 10.033, 7.934], [4.063, 8.509, 5.383], [4.512, 2.106, 11.396], [4.435, 6.443, 6.694], [3.012, 7.869, 3.333], [5.628, 1.13, 9.169], [7.591, 4.458, 4.541], [4.318, 10.501, 1.957], [6.7, 1.112, 6.742], [0.073, 5.924, 5.209], [6.129, 7.304, 9.162], [10.672, 10.429, 8.949], [0.326, 0.152, 3.505], [10.158, 4.735, 2.321], [0.972, 4.397, 1.493], [0.479, 1.211, 10.55], [9.863, 10.845, 0.695], [7.184, 2.925, 0.359], [6.692, 2.254, 4.654], [8.232, 7.933, 1.846], [5.092, 8.38, 0.691], [6.789, 8.274, 6.359], [9.324, 7.746, 9.617], [9.215, 8.55, 6.814], [9.455, 6.085, 4.202], [2.535, 0.684, 2.561], [9.932, 8.445, 0.386], [2.097, 2.303, 0.858], [8.21, 4.88, 9.348], [8.116, 3.454, 2.39], [11.178, 6.663, 1.258], [4.444, 1.127, 4.088], [8.616, 0.096, 2.831], [1.271, 6.235, 3.133], [0.02, 10.802, 5.869], [7.629, 10.302, 8.462], [7.527, 2.918, 8.287], [6.75, 11.32, 0.159]]}}, "run_times": ["melt and quenches on learned NEPs in LAMMPS, and an anneal on PET-MAD-S 1.6, 6 runs (100 atoms): 6,427 to 9,178 s each on 4 vCPUs (AMD EPYC).", "r²SCAN+rVV10 relaxation in VASP, 5 runs (100 atoms): 694 to 1,570 s each on 16 vCPUs (AMD EPYC, Intel Xeon).", "r²SCAN response to a field in VASP (100 atoms): 1,554 s on 16 vCPUs (Intel Xeon).", "r²SCAN response to a field in VASP (again, by damped steps, as the Born charges had missed their sum rule) (100 atoms): 12,200 s on 16 vCPUs (AMD EPYC).", "r²SCAN+rVV10 force constants in VASP (100 atoms): 814 s on 16 vCPUs (AMD EPYC).", "r²SCAN+rVV10 elastic constants in VASP, 5 runs (100 atoms): 726 to 1,150 s each on 16 vCPUs (AMD EPYC, Intel Xeon).", "HSE06 levels in VASP, 3 runs (100 atoms): 105 to 200 s each on 16 vCPUs (AMD EPYC, Intel Xeon).", "r²SCAN optical spectrum in VASP, 3 runs (100 atoms): 366 to 543 s each on 16 vCPUs (AMD EPYC).", "r²SCAN response to a field in VASP, with no result, 2 runs: 87 to 112 s each on 16 vCPUs (AMD EPYC)."]}